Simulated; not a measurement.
{"formula": "Ca4SiN4", "space_group": "P2_1/c", "property": "point defect", "of": {"defect": "N on Si's site"}, "method": {"name": "r²SCAN supercell at one k-point, searched from several starting structures in PBEsol, corrected for its size, and set against HSE06's band edges", "program": "VASP 6.6.1, with our DFT code for the band edges and the permittivity, and pydefect 0.10.1 for the correction"}, "notes": ["Charges from +1 to −1 were calculated, in a supercell of 72 atoms whose images lie 10.9 Å apart. There, at one mean-value k-point, away from Γ, VASP relaxed 13 defect structures with PBEsol, and then, with r²SCAN, the best at each charge that the defect held. A relaxation stops, often at its first step in the second functional, once it is predicted to gain under 4 meV more in the first or 8 meV in the second, and that gain is counted. One that runs out of steps may have up to 50 meV left. The size correction (after Kumagai and Oba) uses a static permittivity of 13.2 to 17.7 by axis.", "N₂ is taken as no richer than at 1000 K and 1 bar, and all else is at 0 K.", "The remaining notes are on the crystal's structure and ground state.", "The gap in r²SCAN is typically 20 to 30% too narrow, by our tests."], "caution": "Some of these results are doubtful; see the notes after them.", "values": {"host_band_gap_eV": 2.46, "stable_charges": null, "transition_levels": [{"charges": "+1/0", "above_valence_band_eV": null, "below_conduction_band_eV": null}], "formation_energy_with_fermi_level_at_valence_band_top_eV": {"+1": 3.06, "0": null}, "formation_energy_with_fermi_level_in_mid_gap_eV": 4.29, "growth_for_these_energies": {"favours_the_defect": "most", "chemical_potentials_from_elements_at_0_K_eV": {"N": -1.03, "Si": -3.39}, "in_equilibrium_with": ["N₂ gas at 1000 K and 1 bar", "solid Ca₇SiN₆ from the Materials Project"]}, "opposite_growth": {"chemical_potentials_from_elements_at_0_K_eV": {"N": -2.18, "Si": -1.58}, "in_equilibrium_with": ["solid Ca₅Si₂N₆ from the Materials Project", "solid Ca₂N from the Materials Project"], "adds_to_formation_energy_eV": 2.96}, "unpaired_electrons": {"+1": 0, "0": 1}}, "structure": {"cell": {"a": 9.138, "b": 5.958, "c": 10.952, "beta": 116.29}, "sites": [["Ca", "4e", 0.0459, 0.0805, 0.3787], ["Ca", "4e", 0.149, 0.0776, 0.154], ["Ca", "4e", 0.3548, 0.6514, 0.2317], ["Ca", "4e", 0.4194, 0.244, 0.4563], ["Si", "4e", 0.233, 0.6464, 0.4516], ["N", "4e", 0.0941, 0.7458, 0.5114], ["N", "4e", 0.1626, 0.0684, 0.8256], ["N", "4e", 0.3001, 0.621, 0.8885], ["N", "4e", 0.3984, 0.5306, 0.6047]], "relaxed_in": "r²SCAN", "starting_structure": "a measured one from the Crystallography Open Database"}, "ground_state": {"method": "r²SCAN", "program": "our DFT code", "energy_above_hull_meV_per_atom": 0, "magnetic_order": "none"}, "notes_on_the_results": {"notes": ["Aligned by the mean electrostatic potential, HSE06's valence-band top lies 0.52 eV below r²SCAN's, and its conduction-band bottom 0.11 eV above r²SCAN's, whose gap is 1.84 eV with the supercell's settings. Unless it is said below, a deep level stays put while those edges move, so its depth changes by that edge's shift.", "It isn't known whether the defect can turn negative.", "At a charge of +1, it has 3 N at 1.36 Å, where Si had 4 N at 1.77 to 1.82 Å (of which 1 N is now 2.92 Å away), and lies 0.6 Å off the site. At a charge of 0 the defect has the localised electron. 39% of its orbital is on one N, with 36% in all on three more N nearby. The first N's 3 bonds to N, of 1.36 Å, lengthen by 0.05 Å.", "At a charge of −1 it or the atoms near it can rearrange, but the best such structure that was found misses being stable by 0.40 eV where it comes nearest: it has 3 N at 1.50 to 1.55 Å, where Si had 4 N at 1.77 to 1.82 Å (of which 1 N is now 3.23 Å away), and lies 0.3 Å off the site, and one N atom has moved 1.5 Å away from the defect's site.", "The following capture's numbers are only for information, and aren't settled, since the energy of one of its two charges isn't. At a charge of 0 the defect can capture a hole from the valence-band top, which frees 1.72 eV. The atoms then move, by 1.4 amu^½ Å in mass-weighted distance, and give 0.63 eV to phonons, so the emission peaks at 1.09 eV. Of that relaxation, 0.24 eV is the correction for the cell's size, mostly for the ions' polarisation beyond it. The motion and its forces are only those within the cell. By the forces that set off that motion, the phonons' mean energy is 82 meV, and so the Huang–Rhys factor is 7.7. That makes the band 0.54 eV wide at half its height in the cold, and 0.56 eV at 300 K. The two states' parabolas cross 0.47 eV up, which is the classical barrier to capture without light. Any error in HSE06's gap passes into these energies.", "At a charge of 0 the electron is loosely trapped. In our tests such ones came out up to 1.1 eV deeper than in HSE06, so that charge's energy and levels aren't settled. A separate search, for the crystal's doping limits, found this defect lower, with a formation energy at the valence-band top of 2.46 eV at a charge of +2, 7.06 eV at −1 and 9.48 eV at −2. So which charges are stable isn't settled, nor is any level or energy that this undercuts.", "These numbers aren't settled, and are only for information. The charges that came out stable are +1 and 0. With the Fermi level at the valence-band top, the formation energy came out at 4.78 eV at a charge of 0 and 7.64 eV at −1. A localised carrier's energy is from an orbital of the distorted cell without it, and moves with its band edge from r²SCAN to HSE06. Counted from the valence-band top, the runs put the level (+1/0) at 1.72 eV.", "Only the nearest neighbours are listed, so longer bonds may be left out. HSE06 often makes so wide a gap too narrow, by a few tenths of an eV or, in the widest, by over 2 eV, so levels may lie further from one edge or both than is given, and one just inside the true gap may be missed. The edges' error also passes into the formation energies of charged states, and of those with a shallow or localised carrier.", "The remaining notes are on the crystal's structure and ground state.", "Learned potentials relaxed some other structures of this formula and put them higher, and DFT didn't calculate them, so one may still be lower."], "on_the_method": {"known_error": "This sort of defect wasn't checked systematically, but donors' levels deeper than 0.1 eV were 0.4 eV from measured ones on average, and anion vacancies' 0.6 eV; formation energies were 0.5 eV off for Schottky and Frenkel pairs, nearly all in halides, and a like calculation of neutral oxygen vacancies was 0.8 eV off."}}, "run_times": {"this_property": ["Our DFT code, r²SCAN single point (36 atoms, 24 k-points): 13 s on 4 vCPUs (Intel Xeon 6975P-C).", "Our DFT code, HSE06 single point (36 atoms, 24 k-points): 2.1 min on 32 vCPUs (AMD EPYC).", "Our DFT code, r²SCAN single point with band energies (36 atoms, 50 k-points, bands at 4 k-points): 9 s on 16 vCPUs (AMD EPYC).", "Our DFT code, r²SCAN DFPT Γ-point phonons, permittivity and Born charges with their ground state (36 atoms, 36 k-points, further k-points of its own for the field's response): 1.9 min on 16 vCPUs (AMD EPYC).", "pydefect, finite-size charge corrections, 19 runs: 2 to 3 s each on 4 vCPUs (Intel Xeon), summing to 40 s.", "Its runs, timed or not, include those on the perfect crystal, and any on an element, but not those behind its hull of competing phases."]}}